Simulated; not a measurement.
{"formula": "Bi4TeS5", "space_group": "C2/m", "property": "spin–orbit splittings at the band edges", "method": {"name": "r²SCAN with spin–orbit coupling", "program": "dft", "known_error": "In our tests on 11 semiconductors with no atom heavier than tellurium, r²SCAN's split-off energies were typically 5% under the measured ones (in Carrier and Wei, arXiv:cond-mat/0403409), while its gaps are usually too narrow, and its spin splittings have had only one test against measurement (Sakano et al., arXiv:1205.3005)."}, "notes": ["The bands, and so the gap, were made self-consistent with spin–orbit coupling, with no atom moved.", "The crystal has an inversion, which with time reversal keeps every level twofold, so no band's spins are split.", "Coordinates of k are in the reciprocal axes of the conventional cell.", "The remaining notes are on the crystal's structure and ground state.", "The ground state's two gaps alone don't show whether spin–orbit coupling has inverted the bands.", "Without spin–orbit coupling, the gap in r²SCAN+rVV10 of a compound of Pb, Bi or Po can be far wider than the real one, as it is in PbTe and Bi₂Te₃.", "With spin–orbit coupling a gap in r²SCAN+rVV10 is usually too narrow, unless the bands are inverted, so it needn't be nearer the real one than the gap without."], "caution": "Some of these results are doubtful; see the notes after them.", "structure": {"cell": {"a": 17.809, "b": 4.118, "c": 8.388, "beta": 105.87}, "sites": [["Bi", "4i", 0.186, 0, 0.1182], ["Bi", "4i", 0.4797, 0, 0.7108], ["Te", "2a", 0, 0, 0], ["S", "2c", 0, 0, 0.5], ["S", "4i", 0.338, 0, 0.1209], ["S", "4i", 0.3309, 0, 0.6523]], "relaxed_in": "r²SCAN+rVV10", "starting_structure": "a calculated one from the Alexandria database"}, "values": {"r²SCAN_gap_without_the_coupling_eV": 0.85, "r²SCAN_gap_with_the_coupling_eV": 0.19, "valence_top_at": "zone-boundary point k = (1, 0, 0)", "conduction_bottom_at": "Γ", "valence_spin_splitting_meV": 0, "valence_spin_splitting_coefficient_α_eV_Å": 0, "conduction_spin_splitting_meV": 0, "conduction_spin_splitting_coefficient_α_eV_Å": 0}, "ground_state": {"method": "r²SCAN+rVV10", "program": "dft", "energy_above_hull_meV_per_atom": 134, "magnetic_order": "none"}, "notes_on_the_results": {"notes": ["In so narrow a gap the coupling may have inverted the bands, which this calculation doesn't check.", "Without the coupling, neither edge is a threefold level that lies clear of the other bands, so no split-off energy is given."]}, "run_times": {"this_property": ["r²SCAN single point, 2 runs (10 atoms): 9 s (36 k-points) and 11 s (135 k-points) on 4 vCPUs (Intel Xeon).", "r²SCAN single point with band energies, 2 runs (10 atoms, 96 k-points): 11 s (bands at 66 k-points) and 29 s (bands at 157 k-points) on 4 vCPUs (AMD EPYC 9R45).", "r²SCAN+SOC single point with band energies (10 atoms, 60 k-points, with a search for the band edges over many further k-points): 10 s on 16 vCPUs (AMD EPYC).", "Together these used 6.7 vCPU-minutes."]}}